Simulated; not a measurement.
{"formula": "Ca2Cr2O7", "space_group": "P-1", "property": "magnetocrystalline anisotropy and orbital moments", "method": {"name": "r²SCAN with spin–orbit coupling, by second variation with a local stand-in for r²SCAN's exchange–correlation kernel in the spins' response", "program": "dft", "known_error": "On insulators with first-row d³ or high-spin d⁵ ions in our tests, it missed the measured anisotropy by up to 0.35 meV per magnetic atom."}, "notes": ["These values belong to the calculated collinear order, which may well not be the real one, and another order would have others.", "The finest k-mesh has 1,440 points, with 158 empty bands and a smearing of 0.1 eV.", "An element's sites are numbered as they come in the structure.", "The remaining notes are on the crystal's structure and ground state.", "r²SCAN+U can choose the wrong magnetic order, or give one to a crystal that really has none."], "caution": "Some of these results are doubtful; see the notes after them.", "values": {"anisotropy_constant_MJ_per_m3": null}, "structure": {"cell": {"a": 6.655, "b": 6.903, "c": 6.964, "alpha": 86, "beta": 62.92, "gamma": 83.82}, "sites": [["Ca", "2i", 0.2273, 0.4222, 0.2371], ["Ca", "2i", 0.2418, 0.8399, 0.8256], ["Cr", "2i", 0.2239, 0.934, 0.349], ["Cr", "2i", 0.3055, 0.3375, 0.7309], ["O", "2i", 0.0277, 0.8946, 0.6309], ["O", "2i", 0.1429, 0.1792, 0.9186], ["O", "2i", 0.1575, 0.4502, 0.6074], ["O", "2i", 0.2374, 0.7748, 0.1827], ["O", "2i", 0.3712, 0.5066, 0.8578], ["O", "2i", 0.3919, 0.1198, 0.2517], ["O", "2i", 0.4476, 0.7911, 0.4348]], "relaxed_in": "r²SCAN+U (U = 1 eV on Cr)", "starting_structure": "a guess, made by putting other elements into another crystal's structure, and relaxing or resizing it with learned potentials"}, "ground_state": {"method": "r²SCAN+U", "program": "dft", "energy_above_hull_meV_per_atom": 55, "magnetic_order": "ferromagnetic", "kind_of_order_is_decided_in_this_method": false}, "notes_on_the_results": {"notes": ["None of the figures below is given as a value, since r²SCAN loses the gap that the crystal has in its ground state.", "Spin–orbit coupling is added to the collinear state by second variation. In r²SCAN the spin moments within atomic spheres are Cr1 0.87, Cr2 0.71, O4 −0.08, O7 −0.03 μB. This calculation leaves out the U, so its moments and gap differ from the ground state's. The net spin moment gives μ₀M = 0.16 T.", "The easiest direction comes out as [−0.61 −0.30 1]. Spins along [1 −0.51 0] cost 0.0199 meV per magnetic atom more, and along [0.25 1 0.45], the hardest, 0.0560. The barrier between the first two is K = 0.045 MJ/m³, to within about 0.002 from the k-points and their smearing.", "Orbital moments within atomic spheres, in second variation, with the spins along [−0.61 −0.30 1] and then along [1 −0.51 0], and positive where parallel to the atom's spin: Cr1 −0.013 and −0.016; Cr2 −0.007 and −0.018 μB.", "The remaining notes are on the crystal's structure and ground state.", "The magnetic order is undecided, since the lowest states are too close to rank with confidence.", "The gap depends on the order: in r²SCAN+U and on the same k-points, another state, with opposed spins and no net moment, has a gap that is 0.12 eV wider.", "In our tests on oxides of tetravalent or pentavalent Cr, so narrow a gap in r²SCAN with a U was typically a quarter of HSE06's. So it may be several times too narrow, though the only one that we could set against measurement was too wide."]}, "run_times": {"this_property": ["r²SCAN single point with force-theorem magnetic anisotropy, 3 runs (22 atoms, spin-polarised): from 68 s (4×4×4 k-mesh) to 11 min (180 k-points, 1,440-point k-mesh for the non-self-consistent bands) on 16 vCPUs (AMD EPYC), summing to 14 min.", "pymatgen, Ewald sums of magnetic dipoles: 1 s on 4 vCPUs (AMD EPYC).", "Together these used 3.8 vCPU-hours."]}}